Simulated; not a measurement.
{"title": "Selective deposition: a molecule's loss from a full layer of BuPO₃H₂ [butylphosphonic acid] on amorphous HfO₂ with 6.7 OH per nm², by H₂O [water]", "notation": "A star marks what is bound to the surface. Where an atom or a bond is called the face's, it may be the layer's.", "scope": "Only a few sorts of loss were searched, and “the by-product” is whatever leaves the layer. No other isomer of what leaves was searched.", "series": [{"series": "Selective deposition: a molecule's loss from a layer of BuPO₃H₂ [butylphosphonic acid] on each surface, by H₂O [water]", "what_changes": "the surface"}, {"series": "Selective deposition: a molecule's loss from a layer of each inhibitor on amorphous HfO₂ with 6.7 OH per nm², by H₂O [water]", "what_changes": "the inhibitor"}, {"series": "Selective deposition: a molecule's loss from a layer of BuPO₃H₂ [butylphosphonic acid] on amorphous HfO₂ with 6.7 OH per nm², by each co-reactant", "what_changes": "the co-reactant"}], "method": {"slab": "The slab was cut from a glass that the learned potential PET-MAD-S 1.6 quenched from the melt, and that r²SCAN+rVV10 relaxed to zero stress. Its lower part is held, and carries three split water molecules. That potential placed the water, and annealed the slab, and r²SCAN+rVV10 then chose among several forms. It carries a layer of PC₄H₁₀O₃ from BuPO₃H₂, held by O–Hf bonds, in place of some of the face's OH (BuPO₃H₂ + OH* → PC₄H₁₀O₃* + H₂O), with 4 in the cell, or 3.3 per nm². Learned potentials proposed that packing, and it's full by our own criterion. For each sort of loss up to three molecules were tried, from the half that the potential finds better held (or the nearest pairs, for a disulfide), and the easiest is given. A weaker one may go sooner, and the last ones later. For this record DFT relaxed all but the 49 held atoms of the slab's 169 (Hf₂₈P₄C₁₆H₅₀O₇₁), in a periodic cell of 11.05 by 10.82 Å at 92° (1.19 nm²) that is 35 Å high.", "dft": "Plane-wave PAW DFT, with a cutoff of 540 eV (around which the plane waves fade out), the Γ point alone, Gaussian smearing of 0.01 eV and a dipole correction. Each gas is one molecule in a box, at the same cutoff. Structures were converged on r²SCAN+rVV10's own forces, to 0.03 eV/Å unless a doubt says otherwise, by our optimiser, in which a learned potential only chooses the next point. Each energy is then a single point with a search for lower electronic states, magnetic ones included. The values in HSE06-D3(BJ), optB88-vdW, rev-vdW-DF2 and ωB97M-V are such single points on r²SCAN+rVV10's structures, and not those methods' own minima or saddles.", "search_for_poses": "The bound state is the lowest unreacted one that the searches for reactions met, so only places near the reacting sites were tried.", "search_for_reactions": "The sorts of reaction were chosen by rule, from the molecule's groups and the face's sites. Each was searched with the potential PET-MAD (PET-MAD-S 1.6, learned from r²SCAN without spin), with D3(BJ) added, from many docked starts at a few sites of each kind, by climbing from half-made bonds and by driving them. DFT followed the likeliest paths of the likeliest sorts, going by their tops and by how firmly their products are held. A product is its own path's, and a lower one may lie at another site. A saddle has a negative curvature in DFT, and was followed down on both sides. No barrier was searched for between the gas, the bound state and a path's own start. A lower path, or another reaction altogether, may exist.", "warnings": "The optimiser's points go through the program's interface for dynamics, which can warn of a trajectory's energy whenever the search jumps to an unrelated structure. A real change of electronic state at a given structure shows against its single point, and is then listed as a doubt.", "states": "All of these are r²SCAN+rVV10's, unless a key names another method. An atom's number is its place in the cell, and a bonded neighbour is any atom within about 1.3 times the sum of the covalent radii, which at a saddle can be a mere contact. Energies count from the surface before the step, with any arriving gas far away. An imaginary wavenumber is from DFT's curvature along a direction that the optimiser's model gave, so its size is a lower limit. A slab's gap and edges are those of the whole thin slab at its k-points, surface states and underside included, so they aren't the material's own. Where a molecule has no bound empty level, its LUMO is a state of its box. The dipole is the whole cell's, and is positive where its positive end is on top. Lists of vibrations hold the other atoms still, and so can give a smaller imaginary one. Positions are those of the molecule and the atoms that hold it, with the vacuum along +z."}, "known_errors": ["This method's transition states missed our check against measurements: r²SCAN+rVV10 put 18 of 19, mostly of small molecules on silicon and metals, lower against the gas than experiments do, and was off by 0.38 eV on average (76% of their mean size, or 3.7 decades in a rate at 250 °C), and rev-vdW-DF2 by 0.30 eV (59%). A second check judged r²SCAN+rVV10's mean errors by pass marks that we fixed beforehand. Its measurements are mostly of small molecules, and its desorptions mostly of weakly bound ones, near 200 K. The 55 free-energy barriers to desorption from metals were 22% off, mostly too high, which passes, but is no better than guessing one value for all (rev-vdW-DF2 was 30% off, mostly too low, and misses). Without Au and Ag r²SCAN+rVV10's error is 32%, which would miss. The 31 on bare oxides and graphite were 18% off, which passes (rev-vdW-DF2 was 29% off, and misses). The 20 prefactors of desorption were 1.5 decades off, mostly too high, which only just passes, but is no better than guessing one value for all. The 16 free-energy barriers to a first reaction on metals were 26% off, mostly too low, which misses (rev-vdW-DF2 was 26% off, mostly too low, and misses). The 14 free-energy barriers to a layer's decomposition on metals were 51% off, mostly too high, which misses, and is no better than guessing one value for all (rev-vdW-DF2 was 50% off, and misses). The worst was four times too high, in a perfect layer that left its fragments no free site, and 3 more layers gave no value. The 10 chances that a precursor reacts at a collision were 4.2 decades off, too high in 8, which misses, and is no better than guessing one value for all (rev-vdW-DF2 was 4.0 decades off, too high in 8, and misses). About half of those references are our estimates from the dose that saturates a face, whereas the calculation is for its best site. The 12 chances that H₂ or CH₄ reacts at a collision with a metal were 1.6 decades off, too high in 12, which passes (rev-vdW-DF2 was 1.0 decades off, too high in 10, and passes). The 43 full layers' densities were 27% off, which misses. On metals the outcome was right for 42 of 43 molecules that react on heating, and 18 of 27 that leave whole, which misses. Another 5 of its slowest cases hadn't ended. No rate was checked for a precursor of Mo, Ru or Hf, on a native oxide, or for any precursor on a layer.", "Outside the rates, energies are electronic ones, extrapolated to no smearing, with no zero-point, thermal or entropy terms and no spin–orbit coupling. They hold for this slab and coverage, and the slab's size wasn't varied for this case.", "The layer is one small, perfect patch, and its neighbours' rearranging adds noise to every energy. A molecule beside a gap, a step or an earlier loss may go much sooner. One that has made further bonds to the face or to its neighbours, which this layer leaves out, may go much later.", "These are calculated steps on ideal slabs, and no forecast of whether or where a film grows, even where the methods agree. A rule that we built on such steps called 22 of 50 published cases of selective deposition rightly (44%), where always saying “no selectivity” gets 25."], "doubts": ["This is one patch of 1.2 nm² of one glass, whose sites differ from each other and from other patches'.", "Some of these results are doubtful; see the notes after them."], "binding": {"value": {"quantity": "adsorption energy, which is negative where it binds. With its sign turned it's the barrier to desorption, if none lies in the way of adsorption", "eV": {"r²SCAN+rVV10": -0.88, "HSE06-D3(BJ)": -0.76, "optB88-vdW": -0.81, "rev-vdW-DF2": -0.72, "ωB97M-V": -0.82}, "agreement": "The slab's 5 methods with dispersion agree on the sign, and span 0.16 eV, or 18% of r²SCAN+rVV10's value."}, "held_by": "1 bond between its O and the face's Hf, 2 hydrogen bonds between its H and the face's O and 1 hydrogen bond between its H and the face's P", "shortest_distances_Å": {"its O to the face's Hf": 2.22, "its H to the face's O": 1.46, "its H to the face's P": 2.56}, "its_most_stretched_bond": "O–H, by 7%", "states": {"the surface alone": {"bonded_neighbours_Å": {"Hf79": "O51 2.05, O78 2.09, O65 2.14, O53 2.15, O139 2.17, O75 2.23, O81 2.27", "O139": "P138 1.53, Hf79 2.17"}, "bader_charges_e": {"Hf79": 2.73, "O139": -1.53}, "gap_eV": {"r²SCAN+rVV10": 4.33, "HSE06-D3(BJ)": 5.45}, "band_edges_from_the_vacuum_eV": {"r²SCAN+rVV10": {"highest_filled": -5.85, "lowest_empty": -1.53}, "HSE06-D3(BJ)": {"highest_filled": -6.57, "lowest_empty": -1.12}}, "dipole_e_Å": 0.36}, "the free molecule": {"bonded_neighbours_Å": {"O170": "H171 0.96, H172 0.96", "H171": "O170 0.96"}, "bader_charges_e": {"O170": -1.13, "H171": 0.57}, "homo_lumo_gap_eV": {"r²SCAN+rVV10": 7.22, "HSE06-D3(BJ)": 7.97}}, "the bound molecule": {"bonded_neighbours_Å": {"Hf79": "O51 2.08, O78 2.08, O53 2.13, O65 2.13, O170 2.22, O75 2.23, O81 2.23", "O139": "P138 1.50", "O170": "H172 0.98, H171 1.03, Hf79 2.22", "H171": "O170 1.03"}, "bader_charges_e": {"Hf79": 2.73, "O139": -1.54, "O170": -1.29, "H171": 0.66, "sum over the atoms from the gas": -0.01}, "gap_eV": {"r²SCAN+rVV10": 4.22, "HSE06-D3(BJ)": 5.33}, "dipole_e_Å": 0.45}}, "vibrations": {"method": "r²SCAN+rVV10, harmonic, with imaginary wavenumbers written as negative", "moving_atoms": "H2O3", "zero_point_energy_less_the_reactants_eV": 0.11, "wavenumbers_per_cm": [3509, 2581, 1634, 1041, 944, 863, 845, 682, 470, 465, 359, 329, 282, 241, 203]}, "positions_Å": "O51 3.89 2.78 15.47; O53 0.02 3.12 14.26; O65 2.14 3.83 13.16; O75 1.66 1.13 15.06; O78 0.86 5.03 15.86; Hf79 1.91 3.34 15.22; O81 3.24 5.13 15.08; P138 -1.52 2.75 17.48; O139 -0.29 1.91 17.32; O170 1.93 2.97 17.41; H171 1.02 2.51 17.53; H172 2.62 2.37 17.74"}, "reactions": [{"sort": "the group's replacement by the co-reactant", "equation": "C₄H₁₀O₃P* + H₂O → BuPO₃H₂ + OH*", "reacting_bonds": {"where_the_path's_search_began": "at a Hf atom bonded to seven O, for the first molecule that was tried", "bonds_to_form": ["H171–O139", "O170–Hf79"], "bonds_to_break": ["O170–H171"], "bonds_free_to_break_or_stay": ["O139–Hf79", "O141–Hf62"]}, "outcome": "One saddle was found on the path.", "doubts": ["Some of these results are doubtful; see the notes after them."], "values": [{"quantity": "barrier, from the bound molecule to the highest saddle", "eV": {"HSE06-D3(BJ)": 0.97, "optB88-vdW": 0.86, "rev-vdW-DF2": 0.87, "ωB97M-V": 0.89}}, {"quantity": "energy of the highest saddle, from the reactants apart", "eV": {"HSE06-D3(BJ)": 0.2, "optB88-vdW": 0.06, "rev-vdW-DF2": 0.15, "ωB97M-V": 0.07}}, {"quantity": "reaction energy with all the products on the surface, from the reactants apart", "eV": {"HSE06-D3(BJ)": 0.04, "optB88-vdW": -0.08, "rev-vdW-DF2": 0.0, "ωB97M-V": -0.06}}, {"quantity": "reaction energy with the by-product in the gas, from the reactants apart", "eV": {"r²SCAN+rVV10": 2.16, "HSE06-D3(BJ)": 2.34, "optB88-vdW": 2.25, "rev-vdW-DF2": 1.96, "ωB97M-V": 2.32}, "agreement": "The slab's 5 methods with dispersion agree on the sign, and span 0.38 eV, or 18% of r²SCAN+rVV10's value."}, {"quantity": "desorption energy of the by-product, which includes the surface's relaxation afterwards, with no barrier searched for", "eV": {"HSE06-D3(BJ)": 2.3, "optB88-vdW": 2.32, "rev-vdW-DF2": 1.96, "ωB97M-V": 2.38}}], "states": [{"state": "the path's start", "is": "a minimum", "energy_eV": -0.88, "lengths_Å": {"H171–O139": 1.46, "O170–Hf79": 2.22, "O170–H171": 1.03, "O139–Hf79": 3.36, "O141–Hf62": 2.32}, "bonded_neighbours_Å": {"Hf62": "O61 2.01, O42 2.05, O78 2.05, O80 2.16, O53 2.16, O54 2.28, O141 2.32", "Hf79": "O51 2.08, O78 2.08, O53 2.13, O65 2.13, O170 2.22, O75 2.23, O81 2.23", "O139": "P138 1.50", "O141": "P138 1.51, Hf62 2.32", "O170": "H172 0.98, H171 1.03, Hf79 2.22", "H171": "O170 1.03"}, "bader_charges_e": {"Hf62": 2.71, "Hf79": 2.73, "O139": -1.54, "O141": -1.55, "O170": -1.29, "H171": 0.66, "sum over the atoms from the gas": -0.01}, "gap_eV": {"r²SCAN+rVV10": 4.22, "HSE06-D3(BJ)": 5.33}, "dipole_e_Å": 0.45, "other_bonds_since_the_reactants": "Hf73–O140 formed"}, {"state": "the saddle", "is": "a saddle", "lengths_Å": {"H171–O139": 0.98, "O170–Hf79": 1.98, "O170–H171": 2.8, "O139–Hf79": 3.73, "O141–Hf62": 2.42}, "angles_deg": {"O170–H171–O139": 80, "Hf79–O139–H171": 56, "H171–O170–Hf79": 85, "O139–Hf79–O170": 47}, "imaginary_wavenumber_per_cm": 388, "bonded_neighbours_Å": {"Hf62": "O61 2.02, O78 2.02, O42 2.03, O53 2.15, O80 2.17, O54 2.27, O141 2.42", "Hf79": "O170 1.98, O51 2.09, O78 2.11, O53 2.17, O65 2.26, O81 2.27, O75 2.28", "O139": "H171 0.98, P138 1.57", "O141": "P138 1.49, Hf62 2.42", "O170": "H172 0.96, Hf79 1.98", "H171": "O139 0.98"}, "bader_charges_e": {"Hf62": 2.71, "Hf79": 2.71, "O139": -1.44, "O141": -1.55, "O170": -1.25, "H171": 0.64}, "gap_eV": {"r²SCAN+rVV10": 4.33, "HSE06-D3(BJ)": 5.45}, "dipole_e_Å": 0.5}, {"state": "the path's end", "is": "a minimum", "lengths_Å": {"H171–O139": 1.03, "O170–Hf79": 1.98, "O170–H171": 3.58, "O139–Hf79": 3.51, "O141–Hf62": 2.37}, "bonded_neighbours_Å": {"Hf62": "O61 2.02, O78 2.02, O42 2.03, O53 2.15, O80 2.18, O54 2.28, O141 2.37", "O139": "H171 1.03, P138 1.55", "O141": "P138 1.49, Hf62 2.37", "O170": "H172 0.96, Hf79 1.98", "H171": "O139 1.03"}, "bader_charges_e": {"Hf62": 2.71, "Hf79": 2.72, "O139": -1.49, "O141": -1.55, "O170": -1.25, "H171": 0.66}, "gap_eV": {"r²SCAN+rVV10": 4.31, "HSE06-D3(BJ)": 5.43}, "dipole_e_Å": 0.49, "other_bonds_since_the_reactants": "Hf73–O140 formed"}, {"state": "the surface after the step", "is": "a minimum", "lengths_Å": {"O170–Hf79": 1.97}, "bonded_neighbours_Å": {"Hf62": "O42 1.99, O78 2.00, O61 2.00, O53 2.15, O54 2.17, O80 2.17", "Hf79": "O170 1.97, O51 2.10, O78 2.15, O53 2.17, O75 2.24, O81 2.26, O65 2.28", "O170": "H172 0.96, Hf79 1.97"}, "bader_charges_e": {"Hf62": 2.65, "Hf79": 2.71, "O170": -1.25}, "gap_eV": {"r²SCAN+rVV10": 4.25, "HSE06-D3(BJ)": 5.36}, "band_edges_from_the_vacuum_eV": {"r²SCAN+rVV10": {"highest_filled": -6.0, "lowest_empty": -1.75}, "HSE06-D3(BJ)": {"highest_filled": -6.72, "lowest_empty": -1.36}}, "dipole_e_Å": 0.22}, {"state": "the leaving gas", "is": "a molecule of PC₄H₁₁O₃", "lengths_Å": {"H171–O139": 0.96}, "bonded_neighbours_Å": {"O139": "H171 0.96, P138 1.60", "O141": "P138 1.47", "H171": "O139 0.96"}, "bader_charges_e": {"O139": -1.4, "O141": -1.54, "H171": 0.61}, "homo_lumo_gap_eV": {"r²SCAN+rVV10": 6.81, "HSE06-D3(BJ)": 7.37}}], "vibrations_at_its_top": {"method": "r²SCAN+rVV10, harmonic, with imaginary wavenumbers written as negative", "moving_atoms": "C4H14O6P", "zero_point_energy_less_the_reactants_eV": 0.06, "wavenumbers_per_cm": [3771, 3768, 3604, 3571, 3098, 3088, 3082, 3059, 3039, 3030, 3011, 3002, 2987, 2606, 1500, 1491, 1488, 1473, 1433, 1396, 1386, 1354, 1346, 1327, 1304, 1242, 1228, 1200, 1111, 1081, 1067, 1065, 1031, 1019, 946, 922, 904, 901, 874, 848, 779, 772, 769, 734, 699, 682, 653, 564, 516, 512, 480, 471, 446, 429, 400, 337, 331, 312, 309, 298, 268, 250, 227, 218, 178, 172, 159, 148, 134, 128, 109, 77, 59, 39, -362]}, "positions_Å": {"the saddle": "O42 10.35 5.02 12.65; O51 14.96 2.79 15.37; O53 11.06 3.12 14.28; O54 11.40 6.87 13.95; O61 8.23 4.84 14.55; Hf62 10.23 5.06 14.68; O65 13.17 3.86 13.14; Hf73 7.93 0.17 15.18; O75 12.62 1.10 15.13; O78 11.89 5.10 15.84; Hf79 12.94 3.34 15.33; O80 9.49 6.81 15.73; O81 14.28 5.17 15.11; C134 6.36 4.12 21.62; C135 7.80 3.96 21.16; C136 7.88 3.47 19.73; C137 9.32 3.21 19.28; P138 9.45 2.66 17.58; O139 10.59 1.58 17.63; O140 8.18 1.76 17.23; O141 9.58 3.80 16.63; H142 5.83 4.83 20.98; H143 5.83 3.16 21.57; H144 6.30 4.48 22.65; H145 8.34 3.26 21.82; H146 8.32 4.92 21.24; H147 7.30 2.54 19.64; H148 7.41 4.21 19.07; H149 9.91 4.12 19.34; H150 9.79 2.45 19.91; H151 7.28 2.24 17.27; O170 12.92 3.10 17.30; H171 10.92 1.19 16.80; H172 13.47 2.46 17.76", "the surface after the step": "O42 10.31 5.02 12.59; O51 14.94 2.79 15.35; O53 11.02 3.15 14.30; O54 11.41 6.86 13.92; O61 8.31 4.74 14.69; Hf62 10.27 5.14 14.58; O65 13.16 3.88 13.15; O75 12.67 1.12 15.07; O78 11.80 5.10 15.86; Hf79 12.92 3.33 15.34; O80 9.49 6.83 15.69; O81 14.22 5.17 15.14; O170 12.84 3.07 17.30; H172 13.47 2.54 17.80"}, "notes_on_the_results": {"doubts": ["At the saddle none of the step's own bonds is clearly forming or breaking: each is either well beyond a bond's length or little changed by the unstable mode, in which H171 moves most. So it's either a very loose saddle or that of another motion on the way, such as a group's turning. Values that rest on it are this path's, and a better path may lie lower."]}}], "notes_on_the_results": {"doubts": ["The layer is crowded, in that its weakest molecule gains up to 0.8 eV less than a lone one in r²SCAN+rVV10. Any one molecule's loss can relieve that, so a fast loss may only thin the layer.", "The face has rearranged under the bound molecule, in that 1 of its Hf–O bonds parted. The binding includes that, and no barrier to it was searched for."]}, "run_times": ["r²SCAN+rVV10 relaxation, with the learned potential PET-MAD choosing the steps, 5 runs (153 to 172 atoms): 91 to 301 s each on 16 vCPUs (AMD EPYC, Intel Xeon).", "r²SCAN+rVV10 single point, with a search for lower electronic states, 8 runs (153 to 172 atoms): 154 to 283 s each on 16 vCPUs (AMD EPYC).", "r²SCAN+rVV10 relaxation of a molecule in the DFT code, with the learned potential PET-MAD choosing the steps, 2 runs (3 to 19 atoms): 14 to 47 s each on 8 vCPUs (AMD EPYC, Intel Xeon).", "r²SCAN+rVV10 single point of a molecule in the DFT code, with a search for lower electronic states, 2 runs (3 to 19 atoms): 15 to 33 s each on 8 vCPUs (AMD EPYC).", "search for the step's paths with the learned potential PET-MAD and D3(BJ) (172 atoms): 17,731 s on 32 vCPUs (AMD EPYC).", "r²SCAN+rVV10 search for saddles and their ends in the DFT code, with the learned potential PET-MAD choosing the steps (172 atoms): 1,278 s on 16 vCPUs (AMD EPYC).", "anneals by molecular dynamics, and relaxations with a learned potential, and not DFT (153 atoms): 26 s on one shared H100.", "rev-vdW-DF2 single point of a molecule in the DFT code, with a search for lower electronic states, 2 runs (3 to 19 atoms): 9 to 32 s each on 8 vCPUs (AMD EPYC).", "optB88-vdW single point of a molecule in the DFT code, with a search for lower electronic states, 2 runs (3 to 19 atoms): 16 to 31 s each on 8 vCPUs (AMD EPYC).", "HSE06-D3(BJ) single point of a molecule in the DFT code, with a search for lower electronic states (3 atoms): 10 s on 8 vCPUs (AMD EPYC).", "ωB97M-V single point of a molecule in the DFT code, with a search for lower electronic states (3 atoms): 44 s on 8 vCPUs (AMD EPYC).", "HSE06-D3(BJ) single point of a molecule in the DFT code, with a search for lower electronic states (19 atoms): 9 s on one H200.", "ωB97M-V single point of a molecule in the DFT code, with a search for lower electronic states (19 atoms): 13 s on one H200.", "rev-vdW-DF2 single point, with a search for lower electronic states (169 atoms): 94 s on 16 vCPUs (AMD EPYC).", "optB88-vdW single point, with a search for lower electronic states (169 atoms): 110 s on 16 vCPUs (AMD EPYC).", "HSE06-D3(BJ) single point, with a search for lower electronic states (169 atoms): 24 s on one H200.", "ωB97M-V single point, with a search for lower electronic states (169 atoms): 77 s on one H200.", "rev-vdW-DF2 single points on 4 structures in the DFT code, with a search for lower electronic states (172 atoms): 503 s on 16 vCPUs (AMD EPYC).", "optB88-vdW single points on 4 structures in the DFT code, with a search for lower electronic states (172 atoms): 433 s on 16 vCPUs (AMD EPYC).", "HSE06-D3(BJ) single points on 4 structures in the DFT code, with a search for lower electronic states (172 atoms): 78 s on one H200.", "ωB97M-V single points on 4 structures in the DFT code, with a search for lower electronic states (172 atoms): 193 s on one H200.", "r²SCAN+rVV10 force constants by finite differences in the DFT code, 13 runs (153 to 172 atoms): 352 to 2,254 s each on 16 vCPUs (AMD EPYC, Intel Xeon).", "r²SCAN+rVV10 force constants by finite differences in the DFT code, 2 runs (3 to 19 atoms): 57 to 2,314 s each on 8 vCPUs (AMD EPYC, Intel Xeon)."]}